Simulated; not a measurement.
{"material": "amorphous Al₀.₇Mg₀.₃O₁.₃₅ on monolayer WSe₂", "family": "amorphous insulators on monolayer channels", "design": {"channel": "WSe2", "host": "Al", "guest": "Mg", "share": 0.3, "nitrogen": 0}, "what": "one periodic stack of amorphous Al₀.₇Mg₀.₃O₁.₃₅ and monolayer WSe₂, with two interfaces", "formula": "Al44Mg19W12H8O89Se24", "method": "A stack is periodic, with one perfect trigonal prismatic sheet of 12 formula units between the two faces of a film of the insulator. The film was melted and quenched alone by the learned potential PET-MAD, with every mass set to 25 u, and four hydrogens on each face, which extra anions balance (two H₂O in an oxide). Restraints kept it within 21 Å, the anions apart, and each hydrogen on an anion near its face. That potential, with D3's dispersion, laid the sheet on the film and set the stack's height. Then r²SCAN+rVV10 relaxed its atoms for up to about eight steps at Γ, and r²SCAN at one other k-point lined up the sheet and the film's middle by the potentials at their atoms. The insulator's edges are medians over 6 cells of the glass alone, which PET-MAD quenched and r²SCAN relaxed. They are from PBE0 with 1/ε∞ of exact exchange, in one snapshot of PET-MAD's zero-point and 300 K vibrations. The sheet is cut from the 2H crystal, as r²SCAN+rVV10 relaxes that. Its edges are the free sheet's in HSE06, each moved as spin–orbit coupling moves r²SCAN's. The code is our DFT code, but for the crystal, the spin–orbit shifts and the glass's ε∞, which are VASP's.", "check_against_measurements": {"summary": "This method failed its check, against 20 barriers for holes by photoemission on MoS₂ and WS₂ of one or more layers. A change of insulator was 1.31 eV off (root mean square), where 0.5 was allowed and predicting no change gives 1.28. The values were 1.0 eV off, and the worst, one each of TiO₂ and ZnO, 2.5 eV. Three changes of channel on silica were 0.95 eV off, against 0.57. Six conduction edges by internal photoemission were from 0.4 eV too low to 1.4 eV too high. These figures are from before hydrogen was tethered to the anions in the melt. The channel's gap, which the barrier for electrons subtracts, is unchecked, as are the density, the permittivity and the bonds.", "properties": {}}, "caveats": ["The barriers rest on the dipoles of the film's faces, which the potential and the assumed amount of hydrogen set, and the standard errors leave that out. The potential feels no long-range field, and nothing keeps a film unpolarised. So a stack's barriers are for the film's middle, between faces whose own can differ by 2 eV. An insulator that is grown on a sheet may meet it quite differently, and its screening of the sheet's gap isn't included.", "A stack has a gap if r²SCAN gives it over 0.3 eV at its one k-point. The others are averaged in, and the mean is unsound if they are the majority.", "By our own rule, a cell is partly crystallised if its cations' strongest Bragg peak is over half a perfect crystal's. Glassy ones have 0.15 to 0.4 of it, and some lie between.", "The hybrid's gaps of these glasses can miss those of real films by about 2 eV either way. Silica's is 9.9 eV against a measured 8.9 (Afanas'ev and Stesmans, 2000).", "The quick quench leaves defects in some films, such as molecules of water, or silicon with under four anions."], "this_stack": {"electron_barrier_ev": 0.937, "hole_barrier_ev": 4.256, "r2scan_gap_at_one_k_point_ev": 2.268}, "mean_of_all_stacks": {"electron_barrier_ev": 1.828, "hole_barrier_ev": 3.365, "percent_with_a_gap": 100.0}, "partly_crystallised": false, "strongest_bragg_peak_of_the_cations": 0.21, "closest_pair_across_without_hydrogen": {"atoms": "Se–O", "angstrom": 3.05}, "hydrogens_on_no_anion": 0, "oxygens_with_two_or_more_hydrogens": 0, "quench_ps": 14.4, "structure_from_learned_potential": {"lattice_angstrom": [[11.424, 0.0, 0.0], [-5.712, 9.894, 0.0], [0.0, 0.0, 26.19]], "sites_fractional": [["W", 0.1601, 0.6478, 0.056], ["Se", 0.8275, 0.315, 0.9932], ["Se", 0.8277, 0.3153, 0.1203], ["W", 0.3269, 0.9811, 0.0565], ["Se", 0.9934, 0.6486, 0.993], ["Se", 0.994, 0.6485, 0.12], ["W", 0.1606, 0.1484, 0.0571], ["Se", 0.8265, 0.8136, 0.9943], ["Se", 0.8278, 0.8164, 0.1203], ["W", 0.327, 0.4811, 0.0575], ["Se", 0.9946, 0.1488, 0.9935], ["Se", 0.9939, 0.1487, 0.1204], ["W", 0.4932, 0.814, 0.0568], ["Se", 0.1615, 0.4813, 0.993], ["Se", 0.16, 0.4824, 0.1203], ["W", 0.4941, 0.315, 0.057], ["Se", 0.1604, 0.9819, 0.9933], ["Se", 0.161, 0.9815, 0.1203], ["W", 0.6603, 0.6475, 0.0578], ["Se", 0.3275, 0.3149, 0.9939], ["Se", 0.3274, 0.3145, 0.1208], ["W", 0.8274, 0.9825, 0.057], ["Se", 0.4943, 0.6466, 0.9946], ["Se", 0.4941, 0.6486, 0.1211], ["W", 0.661, 0.1486, 0.0569], ["Se", 0.3278, 0.8148, 0.9926], ["Se", 0.3259, 0.8134, 0.1192], ["W", 0.8273, 0.4814, 0.0567], ["Se", 0.4942, 0.1484, 0.9933], ["Se", 0.4937, 0.1478, 0.1199], ["W", 0.9944, 0.8153, 0.057], ["Se", 0.6604, 0.482, 0.9935], ["Se", 0.6609, 0.4811, 0.1205], ["W", 0.9942, 0.3154, 0.0567], ["Se", 0.6595, 0.9808, 0.9937], ["Se", 0.6598, 0.9811, 0.1203], ["O", 0.9266, 0.9073, 0.789], ["Al", 0.6991, 0.6039, 0.7049], ["Al", 0.0094, 0.1858, 0.5676], ["Al", 0.6538, 0.8175, 0.8665], ["Al", 0.7753, 0.7381, 0.2809], ["Al", 0.2009, 0.413, 0.679], ["O", 0.2464, 0.7252, 0.7911], ["Al", 0.0289, 0.805, 0.4628], ["O", 0.6806, 0.5457, 0.6392], ["O", 0.549, 0.4334, 0.7174], ["Al", 0.7927, 0.0819, 0.3907], ["Al", 0.4775, 0.5723, 0.5056], ["O", 0.7182, 0.9999, 0.4511], ["Mg", 0.1072, 0.0788, 0.7788], ["O", 0.0563, 0.2532, 0.6873], ["Mg", 0.4908, 0.8537, 0.5478], ["Mg", 0.853, 0.7298, 0.8231], ["O", 0.367, 0.2798, 0.2791], ["O", 0.9969, 0.6953, 0.8015], ["O", 0.4667, 0.3131, 0.5845], ["O", 0.2915, 0.7739, 0.5785], ["O", 0.1863, 0.8076, 0.3169], ["O", 0.7301, 0.74, 0.4484], ["Mg", 0.8584, 0.0287, 0.8174], ["Al", 0.1704, 0.823, 0.8091], ["Al", 0.1312, 0.7174, 0.5517], ["Al", 0.568, 0.315, 0.5336], ["O", 0.2932, 0.7432, 0.409], ["O", 0.3524, 0.4249, 0.659], ["O", 0.5323, 0.7732, 0.6086], ["O", 0.2682, 0.0355, 0.5722], ["Al", 0.2258, 0.2468, 0.3177], ["O", 0.7143, 0.0331, 0.6478], ["O", 0.1663, 0.7918, 0.4912], ["O", 0.5213, 0.74, 0.4993], ["O", 0.0344, 0.5406, 0.5483], ["O", 0.4223, 0.463, 0.8767], ["O", 0.4905, 0.75, 0.8906], ["O", 0.6036, 0.1812, 0.5396], ["O", 0.1799, 0.2226, 0.5687], ["O", 0.7937, 0.6406, 0.3316], ["Al", 0.3548, 0.9171, 0.2861], ["Al", 0.9785, 0.3277, 0.4577], ["Al", 0.5472, 0.8928, 0.6555], ["O", 0.7152, 0.584, 0.7783], ["O", 0.7155, 0.7715, 0.71], ["O", 0.2273, 0.1534, 0.8446], ["Al", 0.3946, 0.6015, 0.8592], ["Mg", 0.2796, 0.7825, 0.7187], ["Mg", 0.2335, 0.3283, 0.8214], ["Mg", 0.3917, 0.1781, 0.8014], ["O", 0.2893, 0.2507, 0.7587], ["Mg", 0.0156, 0.0738, 0.4536], ["O", 0.4058, 0.0647, 0.3212], ["Al", 0.4887, 0.1756, 0.4284], ["Mg", 0.5693, 0.7686, 0.7561], ["O", 0.7907, 0.4346, 0.7321], ["O", 0.8411, 0.2177, 0.7169], ["O", 0.246, 0.8959, 0.6691], ["O", 0.5705, 0.2155, 0.7502], ["Al", 0.3154, 0.9321, 0.6079], ["Al", 0.6311, 0.822, 0.4484], ["O", 0.4594, 0.9365, 0.4911], ["O", 0.9971, 0.4472, 0.7819], ["O", 0.6313, 0.3571, 0.2907], ["O", 0.8126, 0.808, 0.5559], ["O", 0.408, 0.4809, 0.4502], ["Al", 0.631, 0.0771, 0.4892], ["O", 0.9127, 0.0196, 0.3896], ["Mg", 0.2301, 0.9735, 0.3666], ["O", 0.4586, 0.81, 0.7085], ["Mg", 0.337, 0.6247, 0.6006], ["Al", 0.9918, 0.0382, 0.3307], ["O", 0.1687, 0.5087, 0.6346], ["O", 0.0523, 0.9853, 0.7022], ["O", 0.6367, 0.7422, 0.3058], ["O", 0.9312, 0.0463, 0.6087], ["Mg", 0.679, 0.6791, 0.3752], ["O", 0.9288, 0.8902, 0.2948], ["O", 0.8687, 0.3787, 0.4738], ["O", 0.6858, 0.2645, 0.6426], ["O", 0.2755, 0.3647, 0.3674], ["Mg", 0.0028, 0.9133, 0.5722], ["O", 0.8077, 0.9643, 0.8887], ["O", 0.7695, 0.6683, 0.2218], ["O", 0.9354, 0.2733, 0.6017], ["O", 0.4781, 0.6044, 0.8002], ["O", 0.8945, 0.6543, 0.4924], ["Al", 0.8958, 0.8539, 0.7239], ["Al", 0.0106, 0.4505, 0.6071], ["O", 0.5438, 0.3651, 0.8232], ["Mg", 0.3266, 0.5806, 0.4121], ["O", 0.6722, 0.8977, 0.8072], ["O", 0.2092, 0.8986, 0.8688], ["Al", 0.5671, 0.833, 0.3331], ["Al", 0.7124, 0.2594, 0.7111], ["O", 0.7404, 0.434, 0.5544], ["Al", 0.7588, 0.6875, 0.5091], ["O", 0.2234, 0.4955, 0.8464], ["Al", 0.6487, 0.1241, 0.5963], ["Al", 0.6345, 0.394, 0.7662], ["O", 0.165, 0.082, 0.3373], ["O", 0.0855, 0.6498, 0.7074], ["O", 0.4605, 0.2615, 0.4797], ["Al", 0.2455, 0.7027, 0.3446], ["O", 0.1965, 0.4533, 0.7434], ["O", 0.1781, 0.5296, 0.3463], ["Al", 0.3012, 0.1934, 0.6004], ["O", 0.8916, 0.7042, 0.6992], ["Al", 0.9542, 0.5656, 0.7543], ["O", 0.327, 0.0189, 0.4324], ["Mg", 0.2582, 0.0833, 0.495], ["Al", 0.7378, 0.4358, 0.6221], ["O", 0.0515, 0.9502, 0.4963], ["O", 0.4872, 0.9903, 0.6195], ["Al", 0.0043, 0.686, 0.658], ["Mg", 0.2199, 0.3502, 0.5017], ["O", 0.0562, 0.8321, 0.3992], ["O", 0.6816, 0.0015, 0.3419], ["O", 0.6818, 0.0218, 0.5496], ["O", 0.0227, 0.1984, 0.7955], ["O", 0.9981, 0.2138, 0.5018], ["Mg", 0.7405, 0.9073, 0.5884], ["Mg", 0.5092, 0.4969, 0.6025], ["O", 0.2381, 0.9745, 0.7675], ["Al", 0.3189, 0.8652, 0.4533], ["O", 0.2144, 0.2054, 0.455], ["Al", 0.577, 0.5371, 0.8291], ["Al", 0.0059, 0.3042, 0.7501], ["Mg", 0.9871, 0.7645, 0.3325], ["Al", 0.1032, 0.359, 0.3671], ["O", 0.9324, 0.2557, 0.3958], ["Al", 0.8799, 0.4979, 0.5134], ["O", 0.4056, 0.8027, 0.3109], ["Al", 0.4823, 0.2398, 0.317], ["O", 0.6284, 0.1615, 0.4326], ["O", 0.6957, 0.6837, 0.866], ["O", 0.3136, 0.1667, 0.667], ["O", 0.5339, 0.7387, 0.3931], ["O", 0.6049, 0.5471, 0.5289], ["Al", 0.8926, 0.1542, 0.6583], ["Al", 0.1743, 0.5486, 0.7929], ["Al", 0.355, 0.3243, 0.4196], ["O", 0.0617, 0.2252, 0.3146], ["O", 0.3679, 0.9379, 0.2216], ["O", 0.4563, 0.2736, 0.3821], ["O", 0.1503, 0.4277, 0.4419], ["Al", 0.3816, 0.3233, 0.7033], ["O", 0.3522, 0.5038, 0.5521], ["O", 0.0526, 0.7724, 0.5971], ["O", 0.9129, 0.5122, 0.6356], ["Al", 0.2163, 0.0113, 0.7021], ["H", 0.6945, 0.44, 0.3082], ["H", 0.3993, 0.0228, 0.2059], ["H", 0.425, 0.3654, 0.2626], ["H", 0.7375, 0.5729, 0.2229], ["H", 0.205, 0.0966, 0.8743], ["H", 0.4231, 0.4249, 0.9095], ["H", 0.8541, 0.9719, 0.92], ["H", 0.2283, 0.8557, 0.8965]]}, "structure_after_r2scan": {"lattice_angstrom": [[11.424, 0.0, 0.0], [-5.712, 9.894, 0.0], [0.0, 0.0, 26.19]], "sites_fractional": [["W", 0.0418, 0.6098, 0.0576], ["Se", 0.7088, 0.2768, 0.9946], ["Se", 0.708, 0.2768, 0.1225], ["W", 0.2077, 0.9429, 0.058], ["Se", 0.8747, 0.6102, 0.9941], ["Se", 0.8765, 0.6103, 0.1216], ["W", 0.0422, 0.1104, 0.0587], ["Se", 0.7076, 0.7762, 0.9949], ["Se", 0.7087, 0.7779, 0.1223], ["W", 0.2079, 0.4431, 0.0588], ["Se", 0.8757, 0.1127, 0.9955], ["Se", 0.8749, 0.1102, 0.1223], ["W", 0.376, 0.7776, 0.0581], ["Se", 0.0419, 0.4428, 0.9944], ["Se", 0.0419, 0.4448, 0.1224], ["W", 0.3746, 0.2773, 0.0585], ["Se", 0.041, 0.9434, 0.9945], ["Se", 0.0413, 0.9426, 0.1223], ["W", 0.5418, 0.6109, 0.0587], ["Se", 0.2082, 0.2772, 0.9946], ["Se", 0.2084, 0.2768, 0.1226], ["W", 0.7081, 0.9436, 0.0581], ["Se", 0.3739, 0.6089, 0.9951], ["Se", 0.3751, 0.6111, 0.1224], ["W", 0.5424, 0.1097, 0.0583], ["Se", 0.2091, 0.7768, 0.9942], ["Se", 0.2078, 0.776, 0.1215], ["W", 0.7092, 0.4434, 0.0584], ["Se", 0.3754, 0.1106, 0.9946], ["Se", 0.3747, 0.1102, 0.1213], ["W", 0.8745, 0.7765, 0.0584], ["Se", 0.5422, 0.4439, 0.9954], ["Se", 0.5423, 0.444, 0.1223], ["W", 0.8753, 0.2782, 0.0589], ["Se", 0.5422, 0.9438, 0.9939], ["Se", 0.5426, 0.9432, 0.122], ["O", 0.9547, 0.9152, 0.7888], ["Al", 0.7262, 0.6149, 0.7043], ["Al", 0.0386, 0.1959, 0.567], ["Al", 0.6866, 0.822, 0.8697], ["Al", 0.7968, 0.7473, 0.2804], ["Al", 0.2295, 0.423, 0.6787], ["O", 0.2732, 0.7327, 0.7911], ["Al", 0.0559, 0.8159, 0.4627], ["O", 0.7088, 0.5558, 0.6387], ["O", 0.5768, 0.4416, 0.7162], ["Al", 0.8193, 0.0931, 0.3901], ["Al", 0.5036, 0.5815, 0.5041], ["O", 0.7457, 0.0109, 0.4507], ["Mg", 0.1374, 0.0867, 0.7792], ["O", 0.0856, 0.2629, 0.6871], ["Mg", 0.5184, 0.8638, 0.5478], ["Mg", 0.8817, 0.7365, 0.8228], ["O", 0.3943, 0.2908, 0.2786], ["O", 0.0228, 0.6994, 0.8008], ["O", 0.4958, 0.323, 0.5845], ["O", 0.3186, 0.7834, 0.5782], ["O", 0.2086, 0.8154, 0.3168], ["O", 0.7555, 0.7508, 0.448], ["Mg", 0.8891, 0.0359, 0.8198], ["Al", 0.195, 0.8289, 0.8089], ["Al", 0.1583, 0.7283, 0.5514], ["Al", 0.5952, 0.3215, 0.5335], ["O", 0.3178, 0.753, 0.4086], ["O", 0.3795, 0.4325, 0.6583], ["O", 0.5582, 0.7803, 0.6088], ["O", 0.2998, 0.0461, 0.5717], ["Al", 0.2505, 0.2558, 0.3159], ["O", 0.7441, 0.0407, 0.6475], ["O", 0.1934, 0.8027, 0.4909], ["O", 0.5453, 0.749, 0.4985], ["O", 0.0618, 0.551, 0.5481], ["O", 0.4483, 0.4656, 0.876], ["O", 0.5243, 0.7523, 0.8949], ["O", 0.6324, 0.1896, 0.5398], ["O", 0.2087, 0.2298, 0.5671], ["O", 0.8153, 0.6495, 0.331], ["Al", 0.3745, 0.9232, 0.2842], ["Al", 0.0059, 0.3385, 0.4571], ["Al", 0.5766, 0.901, 0.6559], ["O", 0.7418, 0.5936, 0.7766], ["O", 0.7426, 0.7836, 0.7103], ["O", 0.2566, 0.1608, 0.845], ["Al", 0.4242, 0.6082, 0.8615], ["Mg", 0.3067, 0.7906, 0.7187], ["Mg", 0.2639, 0.3352, 0.8242], ["Mg", 0.4232, 0.1877, 0.8015], ["O", 0.3192, 0.2589, 0.7589], ["Mg", 0.0429, 0.0826, 0.4523], ["O", 0.4282, 0.0726, 0.3187], ["Al", 0.5154, 0.1858, 0.4279], ["Mg", 0.599, 0.7829, 0.7585], ["O", 0.8198, 0.4421, 0.7319], ["O", 0.8699, 0.225, 0.7169], ["O", 0.2763, 0.9061, 0.6687], ["O", 0.5985, 0.2241, 0.7497], ["Al", 0.3458, 0.9424, 0.6077], ["Al", 0.6566, 0.833, 0.4481], ["O", 0.4863, 0.9464, 0.4908], ["O", 0.0272, 0.4539, 0.782], ["O", 0.6617, 0.3621, 0.2918], ["O", 0.8398, 0.8178, 0.5555], ["O", 0.4371, 0.4917, 0.448], ["Al", 0.6582, 0.0869, 0.4889], ["O", 0.9388, 0.0302, 0.3885], ["Mg", 0.2547, 0.9826, 0.3657], ["O", 0.4887, 0.8229, 0.7097], ["Mg", 0.3631, 0.633, 0.5992], ["Al", 0.0166, 0.0474, 0.3294], ["O", 0.1963, 0.5182, 0.6343], ["O", 0.08, 0.9951, 0.7018], ["O", 0.6601, 0.7543, 0.3054], ["O", 0.961, 0.0564, 0.608], ["Mg", 0.7014, 0.6887, 0.3748], ["O", 0.9523, 0.8988, 0.294], ["O", 0.8967, 0.3902, 0.4733], ["O", 0.7149, 0.2729, 0.6423], ["O", 0.2993, 0.3732, 0.3658], ["Mg", 0.0289, 0.9228, 0.5724], ["O", 0.8478, 0.9627, 0.8907], ["O", 0.7829, 0.6738, 0.2215], ["O", 0.9645, 0.283, 0.6015], ["O", 0.5072, 0.616, 0.8015], ["O", 0.9209, 0.6646, 0.4921], ["Al", 0.9232, 0.8639, 0.7236], ["Al", 0.0381, 0.4603, 0.6069], ["O", 0.5743, 0.3746, 0.8223], ["Mg", 0.3515, 0.5914, 0.4114], ["O", 0.7012, 0.9069, 0.8115], ["O", 0.2241, 0.9032, 0.8686], ["Al", 0.5917, 0.8457, 0.3326], ["Al", 0.7406, 0.2664, 0.7111], ["O", 0.7668, 0.4432, 0.5539], ["Al", 0.7851, 0.698, 0.5085], ["O", 0.2532, 0.504, 0.8472], ["Al", 0.6779, 0.1325, 0.5961], ["Al", 0.6635, 0.4036, 0.7651], ["O", 0.1899, 0.0917, 0.3364], ["O", 0.1117, 0.6581, 0.7066], ["O", 0.4879, 0.2697, 0.4799], ["Al", 0.27, 0.7124, 0.3441], ["O", 0.227, 0.4639, 0.7429], ["O", 0.2037, 0.5395, 0.3456], ["Al", 0.3302, 0.2029, 0.6001], ["O", 0.9177, 0.7155, 0.6978], ["Al", 0.9836, 0.5706, 0.7543], ["O", 0.3537, 0.0288, 0.4314], ["Mg", 0.2864, 0.0958, 0.4948], ["Al", 0.7641, 0.4441, 0.6218], ["O", 0.0795, 0.9614, 0.4964], ["O", 0.517, 0.9976, 0.619], ["Al", 0.0289, 0.6938, 0.6576], ["Mg", 0.2462, 0.359, 0.5005], ["O", 0.0803, 0.8439, 0.399], ["O", 0.707, 0.0137, 0.3416], ["O", 0.7096, 0.0298, 0.5492], ["O", 0.0523, 0.206, 0.7959], ["O", 0.0264, 0.2252, 0.5014], ["Mg", 0.7687, 0.917, 0.5884], ["Mg", 0.5383, 0.5077, 0.6014], ["O", 0.2632, 0.9801, 0.767], ["Al", 0.3459, 0.876, 0.453], ["O", 0.2417, 0.2156, 0.4534], ["Al", 0.605, 0.5451, 0.8282], ["Al", 0.0355, 0.3115, 0.7502], ["Mg", 0.0091, 0.7722, 0.3325], ["Al", 0.1284, 0.3685, 0.3656], ["O", 0.9595, 0.2664, 0.3951], ["Al", 0.9069, 0.5086, 0.5131], ["O", 0.4296, 0.8131, 0.3102], ["Al", 0.5086, 0.248, 0.3159], ["O", 0.655, 0.1718, 0.4325], ["O", 0.7249, 0.6863, 0.866], ["O", 0.3404, 0.1752, 0.6666], ["O", 0.5594, 0.7515, 0.3927], ["O", 0.6312, 0.5587, 0.5284], ["Al", 0.9222, 0.1632, 0.6581], ["Al", 0.2049, 0.5562, 0.7934], ["Al", 0.3802, 0.3347, 0.4173], ["O", 0.0861, 0.2339, 0.313], ["O", 0.3781, 0.9333, 0.2196], ["O", 0.4809, 0.2817, 0.3811], ["O", 0.1777, 0.4376, 0.4413], ["Al", 0.409, 0.3312, 0.7031], ["O", 0.3766, 0.5122, 0.5501], ["O", 0.0796, 0.782, 0.5971], ["O", 0.9392, 0.5206, 0.6352], ["Al", 0.2434, 0.0192, 0.7015], ["H", 0.7219, 0.4482, 0.3079], ["H", 0.3757, 0.0065, 0.2026], ["H", 0.4474, 0.3715, 0.2588], ["H", 0.7603, 0.5807, 0.223], ["H", 0.2342, 0.1045, 0.8749], ["H", 0.463, 0.4359, 0.9087], ["H", 0.9015, 0.9592, 0.9182], ["H", 0.2296, 0.8565, 0.8982]]}, "definitions": "The barrier for holes is the channel's valence edge less the insulator's, and that for electrons is the insulator's conduction edge less the channel's. By our own rule, the glass's valence edge passes over one filled level for every 20 anions, which in oxides usually puts it 0.2 to 0.7 eV under the highest, and with nitrogen can put it further. Its conduction edge passes over up to as many empty levels that are spread over fewer than ten atoms.", "run_times": ["r²SCAN and HSE06 on the channel in our DFT code, 2 runs (3 to 12 atoms): 24 to 45 s each on 16 vCPUs (AMD EPYC, Intel Xeon).", "melt, quench and vibrations of the glass with PET-MAD, 6 runs (127 atoms): 1,155 to 2,069 s each on 4 vCPUs (AMD EPYC, Intel Xeon).", "r²SCAN relaxation of the glass in our DFT code, 6 runs (127 atoms): 81 to 301 s each on 16 vCPUs (AMD EPYC, Intel Xeon).", "levels of the glass in our DFT code, once with HSE06 and twice with dielectric-dependent PBE0, 6 runs (127 atoms): 262 to 543 s each on 16 vCPUs (Intel Xeon).", "melt and quench of the film with PET-MAD, 16 runs (160 atoms): 1,743 to 3,403 s each on 4 vCPUs (AMD EPYC, Intel Xeon).", "relaxation of the sheet on the film with PET-MAD and D3, 16 runs (196 atoms): 512 to 1,258 s each on 4 vCPUs (AMD EPYC).", "r²SCAN+rVV10 relaxation of the stack in our DFT code, 16 runs (196 atoms): 67 to 188 s each on 16 vCPUs (AMD EPYC, Intel Xeon)."]}